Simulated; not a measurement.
{"formula": "SnGe3", "space_group": "P-4m2", "property": "surface energy and work function", "of": {"face": "(1 0 1)", "terminations": ["SnGe, with Ge at 0.79 Å beneath it as cut", "Ge, with Ge at 0.12 Å and SnGe at 0.91 Å beneath it as cut"]}, "method": {"name": "r²SCAN on a slab", "program": "dft", "known_error": "In our r²SCAN tests, work functions were 0.2 eV too low on average and up to 0.7 (37 faces of 16 crystals), and five elements' mean surface energies within 21% of measurement; compounds' are untested."}, "notes": ["The surface stress is rough: in our test on one face of a metal, it went from 0.8 to 1.9 N/m with the mesh and the thickness.", "The cut breaks 3.3 Ge–Ge (2.50 Å) and 3.3 Sn–Ge (2.62 Å) bonds per nm², for the two new faces together.", "The slab's two sides differ, so its energy and stress are their means, and any pair of numbers is in the order of the terminations.", "The slab is bare and stoichiometric. A learned potential (PET-OMat) chose its cut and starting positions, from which r²SCAN relaxed it, with its middle held. A reconstruction may have been missed, and no other thickness was tried.", "The values leave out spin–orbit coupling.", "The remaining notes are on the crystal's structure and ground state.", "r²SCAN puts grey tin, the reference for Sn, about 0.1 eV per atom too far below white tin, the metal (against the real difference in Mehl et al., arXiv:2010.07168). So a metal's formation energy can be about 0.1 eV too high for each Sn atom, as our fit to measured intermetallics also finds, with a wide scatter. That changes its energy above the hull only where elemental Sn is a competing phase."], "caution": "The crystal's structure or ground state is in some doubt; see the notes after the results.", "values": {"mean_surface_energy_J_per_m2": 0.93, "work_function_eV": [4.61, 4.82], "mean_tensile_surface_stress_averaged_over_directions_N_per_m": 0.5, "outer_atoms_move_out_from_slab_middle_A": [{"Sn": -0.55, "Ge": 0.4}, {"Ge": -0.7}]}, "structure": {"cell": {"a": 4.17, "c": 5.929}, "sites": [["Sn", "1a", 0, 0, 0], ["Ge", "1c", 0.5, 0.5, 0.5], ["Ge", "2g", 0, 0.5, 0.2675]], "relaxed_in": "r²SCAN", "starting_structure": "an ordered model of a disordered alloy, made by putting other elements into a structure from the Materials Project or the Crystallography Open Database and relaxing it with the learned potential PET-OMat", "slab": {"atoms": 20, "thickness_A": 17.1, "surface_cell": {"a": 4.17, "b": 7.25, "gamma": 90.0}}}, "ground_state": {"method": "r²SCAN", "program": "dft", "energy_above_hull_meV_per_atom": 48, "magnetic_order": "none"}, "notes_on_the_results": {"notes": ["The remaining notes are on the crystal's structure and ground state.", "The ground state's bands, in r²SCAN, touch or overlap only slightly, and that functional can close a real gap."]}, "run_times": {"this_property": ["The learned potential PET-OMat, first guess at the structure, which DFT may not use (4 atoms): 11 s on 4 vCPUs (Intel Xeon).", "The learned potential PET-OMat, screening and relaxations of candidate slabs, 4 runs (at most 112 atoms): from 31 s (1 face) to 2.5 min (12 faces) on 16 vCPUs (Intel Xeon), summing to 4.3 min.", "r²SCAN relaxation in a fixed cell, 4 runs (cell with vacuum): from 34 s (16 atoms, 63 k-points, 7 steps) to 2.3 min (32 atoms, 36 k-points, 11 steps) on 16 vCPUs (AMD EPYC), summing to 4.5 min.", "r²SCAN single point, 5 runs: from 11 s (8 atoms, 1,001 k-points) to 58 s (24 atoms, 91 k-points, cell with vacuum) on 16 vCPUs (AMD EPYC), summing to 3.2 min.", "r²SCAN single point, 3 runs: from 31 s (4 atoms, 2,080 k-points) to 46 s (8 atoms, 1,040 k-points) on 4 vCPUs (AMD EPYC), summing to 1.9 min.", "Together these used 3.4 vCPU-hours.", "These runs were for 4 cuts of its faces together."]}}